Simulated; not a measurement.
{"formula": "BaCo4Sb2O12", "space_group": "I4/m", "property": "Mössbauer parameters", "of": {"nucleus": "121Sb"}, "method": {"name": "r²SCAN", "program": "dft", "known_error": "In our tests its isomer shifts missed 16 measured ones by 0.5 mm/s on average, and its quadrupole couplings missed 83 measured ones of various elements, three of them Sb's, by 10% in the median."}, "notes": ["The isomer shift is against InSb, from the density at the nucleus by a straight line that is fitted to the measured shifts of 16 sites. In our tests that line put InSb itself at +0.47 mm/s, and not at zero. How well it ranks similar crystals hasn't been tested.", "Spin–orbit coupling is left out, which can move the gradients at and beside Sb. In our tests it moved some heavy elements' by next to nothing, and Bi's in Bi₂Se₃ by over half.", "Where the asymmetry is near 1, the signs and Vzz's axis say little.", "The remaining notes are on the crystal's structure and ground state.", "In a compound of low-spin Fe, Co or Ni without moments, the gap in r²SCAN+U can be too wide as well as too narrow."], "structure": {"cell": {"a": 9.834, "c": 8.823}, "sites": [["Ba", "4e", 0, 0, 0.2115], ["Co", "16i", 0.1522, 0.3292, 0.1662], ["Sb", "8h", 0.1601, 0.6463, 0], ["O", "8h", 0.1486, 0.1983, 0], ["O", "8h", 0.1594, 0.4492, 0], ["O", "16i", 0.0402, 0.6708, 0.1741], ["O", "16i", 0.1554, 0.2006, 0.332]], "relaxed_in": "r²SCAN+U (U = 2.3 eV on Co)", "starting_structure": "a guess, made by putting other elements into another crystal's structure, and relaxing or resizing it with learned potentials"}, "values": {"sites": {"Sb": {"isomer_shift_mm_per_s": 6.9, "quadrupole_coupling_mm_per_s": 2.32, "Vzz_1e21_V_per_m2": -5.29, "asymmetry": 0.95, "Vzz_axis": "along c"}}}, "ground_state": {"method": "r²SCAN+U", "program": "dft", "energy_above_hull_meV_per_atom": 7, "magnetic_order": "none"}, "notes_on_the_results": {"notes": ["The parameters are for atoms at rest. Velocities are for the γ ray of 37.13 keV. They are calculated without the U, on the structure that r²SCAN+U gave. The coupling is eQVzz, for the ground level's tabulated quadrupole moment Q of −543 mb (Stone, IAEA, INDC(NDS)-0833, 2021).", "By Löwdin's projections, Sb's valence shell holds 1.03 s and 1.75 p electrons, of which the p orbital along the axis of Vzz holds 0.59 electrons, and the two across it 0.58 each on average. These counts move charge from anions to cations, so they compare only between sites with like neighbours, and to about 0.03 electron. In our tests an imbalance of under 0.2 electron followed the gradient poorly. In a few test crystals an s electron was worth about −19 mm/s of shift, and a p electron +1."]}, "run_times": {"this_property": ["r²SCAN single point (38 atoms, 3×3×3 k-mesh): 17 s on 4 vCPUs (AMD EPYC).", "r²SCAN single point (38 atoms, 96 k-points): 14 s on 16 vCPUs (AMD EPYC).", "r²SCAN single point with electric field gradients (38 atoms, 96 k-points): 16 s on 16 vCPUs (AMD EPYC).", "r²SCAN single point (38 atoms, 96 k-points): 24 s on 16 vCPUs (AMD EPYC).", "Together these used 16 vCPU-minutes."]}}